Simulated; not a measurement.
{"material": "amorphous TiO₂ on 4H-SiC", "family": "amorphous insulators on GaN and silicon carbide", "design": {"channel": "4H-SiC", "host": "Ti", "guest": null, "share": 0.3, "nitrogen": 0}, "what": "one cell of amorphous TiO₂", "formula": "Ti35O70", "method": "Quenched from the melt with the learned potential PET-MAD, which also gave the vibrations, and relaxed with its cell in r²SCAN (our DFT code). The gap with vibrations is from one snapshot, so its difference from the gap at rest is noisy. A gap is at Γ. It passes over one filled level for every 20 anions, and up to as many empty ones that are spread over fewer than ten atoms. Our DFT code is version 0.2.0, and VASP is version 6.6.1, in our patched build r10. PET-MAD gives forces in two ways, as the gradient of its energy and by a quicker direct prediction, which needn't agree with it. This cell was quenched with the gradient, and the glasses in the method's own check against measurements with the direct forces. The optical permittivity is from r²SCAN in VASP.", "check_against_measurements": {"summary": "Barriers for holes were compared with 18 photoemission values from three groups, mostly of simple oxides on GaN. A change of insulator within one group's values was 0.63 eV off, against 1.03 eV for predicting no change, but among the metal oxides alone it was hardly better than predicting no change. Barriers for electrons failed the same check (1.6 eV off, no better than no change), and oxynitrides, the interface's own dipole and the other properties are unchecked.", "properties": {"barrier for holes": {"bar": "missed, with an error in a change of 0.63 eV, where 0.5 was allowed and predicting no change gives 1.03", "least_change_taken_as_resolved": "0.65 eV"}}, "failed": {"barrier for electrons": "an error in a change of 1.63 eV, against a bar of 0.50 and 1.60 for predicting no change"}}, "known_limit": "Against 12 measured cases on GaN and SiC, ten of this method's conduction edges were within about 0.8 eV, as often high as low. MgO's was about 3 eV too low, and that of an oxide of Al and Ti 1.5 eV too high. So a change in the barrier for electrons between insulators was no better than predicting none.", "caveats": ["By our own rule, a cell is partly crystallised if its cations' strongest Bragg peak is over half a perfect crystal's. Glassy ones have 0.15 to 0.4 of it, and some lie between.", "The hybrid's gaps of these glasses can miss those of real films by about 2 eV either way. Silica's is 9.9 eV against a measured 8.9 (Afanas'ev and Stesmans, 2000), and MgO's barriers on GaN are 2.3 eV for holes and 0.1 for electrons, against a measured 1.2 and 2.8 (Supardan and colleagues, 2019)."], "quench_ps": 14.4, "partly_crystallised": false, "density_g_cm3": 3.216, "optical_permittivity_zz": 4.558, "gap_ev": {"r2scan": 3.46, "hse06": 4.648, "dielectric_dependent_pbe0": 5.117, "dielectric_dependent_pbe0_with_vibrations": 4.815}, "cations": {"Ti": {"anions_around": 5.086, "median_bond_angstrom": 1.899}}, "largest_force_left_ev_angstrom": 0.051, "structure_from_learned_potential": {"lattice_angstrom": [[11.337, 0.0, 0.0], [0.0, 11.337, 0.0], [0.0, 0.0, 11.337]], "sites_fractional": [["O", 0.8486, 0.5703, 0.3586], ["Ti", 0.5916, 0.8813, 0.9213], ["Ti", 0.987, 0.7225, 0.8316], ["O", 0.5294, 0.3084, 0.9897], ["Ti", 0.2678, 0.8045, 0.7754], ["Ti", 0.2203, 0.2736, 0.6467], ["O", 0.1066, 0.9444, 0.2975], ["O", 0.3671, 0.1359, 0.9437], ["O", 0.58, 0.5597, 0.2903], ["O", 0.3306, 0.5162, 0.3241], ["O", 0.1243, 0.104, 0.9529], ["O", 0.9327, 0.1382, 0.8039], ["O", 0.7708, 0.896, 0.7009], ["Ti", 0.6646, 0.5482, 0.1572], ["O", 0.3631, 0.4947, 0.879], ["Ti", 0.7432, 0.9463, 0.5366], ["Ti", 0.8597, 0.64, 0.5028], ["Ti", 0.2527, 0.4472, 0.1803], ["Ti", 0.6865, 0.2478, 0.0963], ["Ti", 0.9505, 0.4113, 0.6008], ["O", 0.98, 0.747, 0.4393], ["O", 0.2587, 0.5807, 0.5524], ["O", 0.2911, 0.1189, 0.1611], ["O", 0.6163, 0.4517, 0.8074], ["O", 0.3003, 0.9547, 0.6749], ["Ti", 0.5126, 0.4548, 0.9261], ["Ti", 0.4433, 0.6321, 0.325], ["O", 0.7152, 0.397, 0.1446], ["O", 0.4719, 0.1624, 0.438], ["Ti", 0.9737, 0.8675, 0.3202], ["O", 0.1672, 0.431, 0.0357], ["O", 0.5248, 0.9985, 0.8153], ["O", 0.8715, 0.9301, 0.1949], ["O", 0.0717, 0.5736, 0.8918], ["O", 0.7854, 0.1646, 0.1917], ["Ti", 0.0758, 0.2136, 0.8436], ["O", 0.2577, 0.7262, 0.9243], ["Ti", 0.2525, 0.0209, 0.2951], ["Ti", 0.3399, 0.772, 0.0808], ["O", 0.8534, 0.9483, 0.4091], ["O", 0.7488, 0.685, 0.1442], ["O", 0.7562, 0.3079, 0.702], ["O", 0.6221, 0.7578, 0.8313], ["Ti", 0.1738, 0.9836, 0.5671], ["Ti", 0.4359, 0.6119, 0.6072], ["O", 0.6039, 0.6198, 0.6466], ["O", 0.5843, 0.9362, 0.5195], ["O", 0.5579, 0.558, 0.0386], ["O", 0.9766, 0.3524, 0.74], ["Ti", 0.4241, 0.2175, 0.0844], ["O", 0.8567, 0.6764, 0.7502], ["O", 0.2926, 0.9431, 0.8815], ["O", 0.9981, 0.5789, 0.5838], ["O", 0.2825, 0.6027, 0.1005], ["O", 0.3845, 0.7184, 0.7185], ["Ti", 0.7167, 0.7346, 0.704], ["O", 0.9923, 0.3005, 0.9544], ["Ti", 0.7673, 0.0345, 0.2809], ["Ti", 0.1312, 0.6813, 0.5357], ["O", 0.9836, 0.8843, 0.8226], ["O", 0.1125, 0.5806, 0.3804], ["O", 0.1094, 0.3733, 0.5509], ["Ti", 0.2083, 0.4454, 0.4308], ["O", 0.3883, 0.1974, 0.6789], ["O", 0.2479, 0.8995, 0.1154], ["O", 0.7487, 0.2242, 0.9511], ["O", 0.7272, 0.8951, 0.0036], ["O", 0.1477, 0.1393, 0.6816], ["O", 0.1896, 0.8291, 0.5098], ["O", 0.2163, 0.0789, 0.445], ["Ti", 0.2495, 0.0337, 0.0136], ["Ti", 0.233, 0.5579, 0.9473], ["Ti", 0.4574, 0.2738, 0.5474], ["O", 0.4076, 0.7464, 0.2241], ["O", 0.4565, 0.6891, 0.4723], ["O", 0.3719, 0.3539, 0.1506], ["O", 0.3895, 0.9591, 0.3373], ["O", 0.8008, 0.0819, 0.6206], ["O", 0.7936, 0.5051, 0.5851], ["O", 0.3138, 0.3317, 0.503], ["O", 0.7027, 0.107, 0.4265], ["O", 0.9777, 0.7433, 0.2076], ["O", 0.4718, 0.8337, 0.0132], ["Ti", 0.7609, 0.221, 0.5464], ["Ti", 0.5326, 0.0185, 0.3908], ["Ti", 0.8376, 0.3085, 0.8492], ["Ti", 0.9161, 0.9947, 0.7272], ["O", 0.6211, 0.3143, 0.5369], ["O", 0.1978, 0.3217, 0.7934], ["O", 0.6278, 0.9645, 0.2682], ["O", 0.4747, 0.4495, 0.6091], ["O", 0.1643, 0.3736, 0.2942], ["O", 0.0157, 0.9718, 0.6046], ["Ti", 0.8349, 0.8032, 0.0873], ["Ti", 0.385, 0.0566, 0.7884], ["O", 0.132, 0.7366, 0.7168], ["O", 0.9753, 0.5071, 0.1469], ["Ti", 0.9835, 0.5993, 0.277], ["O", 0.8463, 0.4552, 0.9185], ["Ti", 0.6455, 0.4486, 0.6498], ["Ti", 0.9911, 0.4623, 0.9922], ["O", 0.5496, 0.1646, 0.1568], ["O", 0.9259, 0.7315, 0.9784], ["O", 0.7557, 0.7617, 0.5334], ["O", 0.8872, 0.2973, 0.4979]]}, "structure_after_r2scan": {"lattice_angstrom": [[11.4, -0.126, -0.134], [-0.126, 11.165, 0.147], [-0.134, 0.147, 11.345]], "sites_fractional": [["O", 0.8478, 0.573, 0.3522], ["Ti", 0.597, 0.8802, 0.9149], ["Ti", 0.989, 0.7205, 0.8358], ["O", 0.5241, 0.3132, 0.9944], ["Ti", 0.2702, 0.8027, 0.7719], ["Ti", 0.2154, 0.2765, 0.6506], ["O", 0.107, 0.9519, 0.2937], ["O", 0.3692, 0.1318, 0.9482], ["O", 0.5788, 0.5498, 0.292], ["O", 0.3238, 0.5173, 0.3267], ["O", 0.1235, 0.0987, 0.9569], ["O", 0.9325, 0.1366, 0.8045], ["O", 0.7738, 0.8956, 0.7012], ["Ti", 0.6605, 0.5502, 0.1583], ["O", 0.368, 0.4942, 0.8733], ["Ti", 0.7446, 0.9449, 0.5342], ["Ti", 0.8574, 0.642, 0.4964], ["Ti", 0.2528, 0.4392, 0.1857], ["Ti", 0.6824, 0.2521, 0.09], ["Ti", 0.9354, 0.4098, 0.6096], ["O", 0.9792, 0.7535, 0.4388], ["O", 0.2561, 0.5821, 0.5543], ["O", 0.2918, 0.1129, 0.163], ["O", 0.6226, 0.4413, 0.8072], ["O", 0.2996, 0.9568, 0.6757], ["Ti", 0.5167, 0.4589, 0.922], ["Ti", 0.4456, 0.6269, 0.3246], ["O", 0.7176, 0.4024, 0.139], ["O", 0.4654, 0.1636, 0.436], ["Ti", 0.9715, 0.875, 0.3188], ["O", 0.1717, 0.42, 0.0368], ["O", 0.5257, 0.9996, 0.8141], ["O", 0.8658, 0.9336, 0.1945], ["O", 0.0765, 0.5735, 0.8978], ["O", 0.7834, 0.1672, 0.1838], ["Ti", 0.076, 0.2141, 0.8493], ["O", 0.2681, 0.719, 0.9197], ["Ti", 0.2522, 0.0275, 0.3061], ["Ti", 0.3486, 0.7658, 0.0752], ["O", 0.8517, 0.9546, 0.4065], ["O", 0.7483, 0.6885, 0.144], ["O", 0.78, 0.3214, 0.6915], ["O", 0.6272, 0.7529, 0.8312], ["Ti", 0.1704, 0.9872, 0.5711], ["Ti", 0.432, 0.6131, 0.6048], ["O", 0.6007, 0.6197, 0.6483], ["O", 0.5854, 0.94, 0.5219], ["O", 0.5567, 0.5645, 0.0352], ["O", 0.9871, 0.356, 0.7492], ["Ti", 0.422, 0.2153, 0.0904], ["O", 0.8583, 0.672, 0.753], ["O", 0.2901, 0.9412, 0.8804], ["O", 0.9909, 0.5768, 0.5817], ["O", 0.2897, 0.5942, 0.0987], ["O", 0.387, 0.7218, 0.7136], ["Ti", 0.7194, 0.7312, 0.705], ["O", 0.9893, 0.2935, 0.9615], ["Ti", 0.7611, 0.036, 0.2766], ["Ti", 0.129, 0.6829, 0.5383], ["O", 0.9918, 0.8839, 0.8205], ["O", 0.1082, 0.584, 0.383], ["O", 0.1035, 0.3735, 0.5568], ["Ti", 0.1982, 0.4443, 0.4348], ["O", 0.3854, 0.1971, 0.6811], ["O", 0.2501, 0.8844, 0.107], ["O", 0.7403, 0.2286, 0.9446], ["O", 0.7343, 0.9007, 0.9959], ["O", 0.1442, 0.1379, 0.6863], ["O", 0.1876, 0.8338, 0.5108], ["O", 0.2149, 0.0876, 0.4506], ["Ti", 0.2498, 0.0261, 0.015], ["Ti", 0.2394, 0.5499, 0.9468], ["Ti", 0.4506, 0.2723, 0.5477], ["O", 0.4199, 0.7432, 0.2199], ["O", 0.4577, 0.6902, 0.4691], ["O", 0.3731, 0.3469, 0.1664], ["O", 0.3843, 0.9542, 0.3454], ["O", 0.8025, 0.0847, 0.6152], ["O", 0.7835, 0.5119, 0.578], ["O", 0.3063, 0.3325, 0.5063], ["O", 0.7002, 0.1149, 0.4174], ["O", 0.978, 0.7512, 0.2068], ["O", 0.4786, 0.8349, 0.0079], ["Ti", 0.7592, 0.2223, 0.537], ["Ti", 0.5294, 0.0197, 0.3907], ["Ti", 0.8433, 0.3095, 0.8506], ["Ti", 0.9189, 0.9947, 0.725], ["O", 0.6163, 0.3067, 0.55], ["O", 0.202, 0.3191, 0.7998], ["O", 0.6211, 0.9622, 0.2707], ["O", 0.4734, 0.4485, 0.6049], ["O", 0.1579, 0.3701, 0.2982], ["O", 0.0117, 0.9715, 0.6], ["Ti", 0.8377, 0.8063, 0.084], ["Ti", 0.3849, 0.0575, 0.7926], ["O", 0.1325, 0.7324, 0.7156], ["O", 0.9836, 0.5071, 0.1484], ["Ti", 0.9833, 0.6022, 0.2747], ["O", 0.8539, 0.457, 0.9183], ["Ti", 0.6424, 0.4493, 0.6495], ["Ti", 0.9967, 0.4583, 0.9968], ["O", 0.5503, 0.1641, 0.16], ["O", 0.9267, 0.7301, 0.9795], ["O", 0.7564, 0.7642, 0.5328], ["O", 0.8851, 0.3044, 0.4909]]}, "run_times": ["r²SCAN and HSE06 on the channel's crystal in our DFT code (8 atoms): 8 s on 16 vCPUs (Intel Xeon).", "melt and quench of the insulator on the channel with PET-MAD, 10 runs (276 atoms): 699 to 2,722 s each on 16 vCPUs (AMD EPYC, Intel Xeon).", "r²SCAN relaxation of the stack in our DFT code, 10 runs (372 atoms): 175 to 403 s each on 16 vCPUs (AMD EPYC, Intel Xeon).", "melt, quench and vibrations of the glass with PET-MAD, on its energy's gradient, 6 runs (105 atoms): 2,261 to 3,244 s each on 4 vCPUs (Intel Xeon).", "r²SCAN relaxation of the glass in our DFT code, 6 runs (105 atoms): 160 to 539 s each on 16 vCPUs (AMD EPYC).", "levels of the glass in our DFT code, once with HSE06 and twice with dielectric-dependent PBE0, 6 runs (105 atoms): 272 to 1,364 s each on 16 vCPUs (AMD EPYC, Intel Xeon)."]}